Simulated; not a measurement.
{"formula": "Fe2VSn", "space_group": "Fm-3m", "property": "thermal expansion", "method": {"name": "the quasi-harmonic approximation to first order (Grüneisen's relation), by finite displacements in r²SCAN", "program": "The DFT code for the forces and stresses, with our own scripts for the phonons and their sums", "known_error": "In our test of r²SCAN on 24 metals, mostly elements, the mean coefficient near 300 K was typically 10% from the measured one, and nine in ten were within 27%."}, "notes": ["The phonons are frozen waves at 6 special wavevectors, in supercells of up to 24 atoms, with the crystal pulled and pushed by up to 0.8%.", "The modes and the stiffness are kept as at 0 K, so above 300 K a real crystal's coefficient usually rises further than these do.", "The full quasi-harmonic approximation, which lets the crystal soften as it swells, is no surer than the first order. Here the full approximation takes each frequency as a straight line in the strain. In our test on seven cubic crystals, a fifth to a third of its rise over the first-order value came from that simplification.", "The listed modes are at the volume of 0 K, and their Grüneisen parameters are for pressure from all sides. A single mode's is less sure than a group's, above all at a low frequency.", "Left out are defects, melting and other changes of phase, and any anharmonicity beyond the modes' shift with strain.", "The spins are held in their order of 0 K at every temperature, so the change of volume as that order is lost, as in Invar, is left out too, as is their heat capacity.", "In our test the first-order coefficient in plain r²SCAN was 15% too low for Ti, and 11% for Cu.", "In our test of r²SCAN on magnetic metals, the mean coefficient was 1% too high for Fe, 18% too high for Co, 19% too low for Ni (against values from memory), and 2.4 times the measured one for Cr, which is near its Néel point.", "A mean coefficient is over the directions, and at one temperature unless a range is named. The bulk moduli are Reuss's bound. Those at 0 and 300 K are the static lattice's at those temperatures' volumes, so they have only the softening that comes from swelling. The modes are grouped by frequency, and their Grüneisen parameters are weighted by heat capacity. Those, the thermal pressures and any compliances are at the volume of 0 K with zero-point motion, and the mean coefficient is the thermal pressure over three times the modulus there.", "Wavevectors q are in the reciprocal axes of the conventional cell.", "The values leave out spin–orbit coupling.", "The remaining notes are on the crystal's structure and ground state.", "r²SCAN puts the magnetic metals Cr, Fe and Co too low in energy beside many of their compounds, so one that has been made can seem unstable, most of all where that element is among its competing phases. r²SCAN puts grey tin, the reference for Sn, about 0.1 eV per atom too far below white tin, the metal (against the real difference in Mehl et al., arXiv:2010.07168). So a metal's formation energy can be about 0.1 eV too high for each Sn atom, as our fit to measured intermetallics also finds, with a wide scatter. That changes its energy above the hull only where elemental Sn is a competing phase.", "r²SCAN can give a metal moments that are too large, or that the real one lacks, and can choose the wrong order."], "caution": "The crystal's structure or ground state is in some doubt; see the notes after the results.", "structure": {"cell": {"a": 6.038}, "sites": [["Fe", "8c", 0.25, 0.25, 0.25], ["V", "4a", 0, 0, 0], ["Sn", "4b", 0.5, 0.5, 0.5]], "relaxed_in": "r²SCAN", "starting_structure": "a measured one from the Crystallography Open Database"}, "values": {"mean_linear_expansion_at_300_K_1e-6_per_K": 12.5, "mean_linear_expansion_by_temperature_1e-6_per_K": {"100 K": 7.6, "200 K": 11.4, "300 K": 12.5, "400 K": 13.0, "500 K": 13.3, "700 K": 13.6, "1000 K": 13.9, "1300 K": 14.2}, "mean_linear_expansion_from_300_to_1000_K_1e-6_per_K": 13.4, "fully_quasi_harmonic_expansion_at_300_K_1e-6_per_K": 13.4, "electrons_part_of_expansion_1e-6_per_K": 0.3, "mean_gruneisen_parameter_at_300_K": 1.92, "mean_frequency_by_third_of_the_modes_cm-1": {"lowest": 121, "middle": 201, "highest": 245}, "gruneisen_parameter_by_third_of_the_modes": {"lowest": 2.0, "middle": 1.9, "highest": 1.9}, "part_of_mean_expansion_by_third_of_the_modes_1e-6_per_K": {"lowest": 4.4, "middle": 3.9, "highest": 3.9}, "thermal_pressure_at_300_K_MPa_per_K": 5.4, "zero_point_swelling_percent_of_volume": 0.53, "volume_at_300_K_Å3_per_atom": 13.93, "density_at_300_K_g_per_cm3": 8.38, "static_bulk_modulus_GPa": 148, "bulk_modulus_at_0_K_GPa": 145, "bulk_modulus_at_300_K_GPa": 140, "heat_capacity_at_constant_pressure_at_300_K_J_per_K_mol_atoms": 24.1, "specific_heat_at_300_K_J_per_g_K": 0.342, "electrons_part_of_heat_capacity_J_per_K_mol_atoms": 0.4, "calculated_wavevectors": [{"at": "q = (1/3, 1/3, 0)", "percent_of_zone": 14.8, "modes_as_cm-1_and_gruneisen_parameter": [[56, 1.7], [73, 1.8], [127, 2.0], [178, 1.82], [182, 1.76], [182, 2.19], [209, 1.88], [212, 2.48], [233, 1.86], [241, 1.72], [247, 1.83], [250, 1.85]]}, {"at": "q = (1, 1/3, 0)", "percent_of_zone": 14.8, "modes_as_cm-1_and_gruneisen_parameter": [[86, 4.3], [108, 1.8], [136, 1.4], [181, 1.71], [186, 1.64], [203, 1.53], [207, 1.56], [207, 1.82], [225, 2.04], [241, 2.0], [252, 2.23], [272, 1.79]]}, {"at": "q = (2/3, 1/3, 1/3)", "percent_of_zone": 29.6, "modes_as_cm-1_and_gruneisen_parameter": [[93, 1.7], [99, 2.4], [135, 1.9], [172, 1.63], [185, 2.0], [202, 1.92], [205, 1.95], [212, 1.97], [224, 1.86], [242, 1.81], [256, 1.76], [261, 1.89]]}, {"at": "q = (2/3, 1/3, 0)", "percent_of_zone": 29.6, "modes_as_cm-1_and_gruneisen_parameter": [[94, 2.1], [101, 1.9], [132, 1.9], [185, 1.71], [191, 1.89], [203, 2.02], [203, 1.72], [216, 1.57], [224, 2.15], [236, 1.96], [249, 1.92], [263, 1.84]]}, {"at": "q = (1/3, 0, 0)", "percent_of_zone": 7.4, "modes_as_cm-1_and_gruneisen_parameter": [[59, 1.7], [59, 1.7], [88, 2.8], [182, 1.64], [182, 1.64], [201, 2.43], [201, 1.97], [201, 1.97], [218, 2.05], [248, 2.09], [251, 1.73], [251, 1.73]]}, {"at": "X", "percent_of_zone": 3.7, "modes_as_cm-1_and_gruneisen_parameter": [[81, 2.1], [81, 2.1], [144, 2.1], [186, 1.76], [196, 1.73], [196, 1.73], [200, 1.46], [200, 1.46], [241, 2.47], [253, 1.87], [260, 1.92], [260, 1.92]]}]}, "measured": ["Measured: volume 13.23 Å³/atom (diffraction)."], "ground_state": {"method": "r²SCAN", "program": "dft", "energy_above_hull_meV_per_atom": 142, "magnetic_order": "antiferromagnetic"}, "notes_on_the_results": {"notes": ["As a check, a set that samples the zone more coarsely (3 special wavevectors, in supercells of up to 16 atoms) gives a mean coefficient of 12.4 × 10⁻⁶/K and a mean Grüneisen parameter of 1.91, both at 300 K. Both sets were chosen from the lattice alone, since none of the learned potentials could guide the choice.", "In the coarser set of wavevectors, the Grüneisen parameters of the groups of modes differ by up to 0.10, and their mean frequencies by up to 1%.", "No mode at these wavevectors has a negative Grüneisen parameter.", "In DFT the crystal has no imaginary mode at the wavevectors that were calculated for these numbers, at the volume that it has at rest. The electrons are smeared by 0.25 eV, which can hide an instability that comes from states near the Fermi level. But in the learned potential PET-OMat, which relaxes the structure in place of DFT, the crystal has an imaginary mode of 24i cm⁻¹ at rest or under a slight strain. None of the distortions that DFT tried, which a separate search in learned potentials chose and which were frozen in with nothing relaxed, lowers its energy by as much as 0.3 meV per atom. If it has a very soft mode after all, so few wavevectors miss what that adds.", "A separate calculation of its harmonic spectrum, by frozen waves, found no imaginary mode at its own wavevectors.", "The remaining notes are on the crystal's structure and ground state.", "In its magnetic order, a distortion strains the crystal by up to 1.8%, which is averaged out in the structure that is given."]}, "run_times": {"this_property": ["The learned potential PET-OMat, relaxation, and quasi-harmonic phonons in supercells (4-atom unit cell): 39 s on 4 vCPUs (AMD EPYC).", "The learned potential PET-OMat, search for soft phonons and shears in small supercells, with nothing relaxed (8-atom unit cell, 18 irreducible q-points): 29 s on 4 vCPUs (AMD EPYC).", "The learned potential PET-MAD, search for soft phonons and shears in small supercells, with nothing relaxed (8-atom unit cell, 18 irreducible q-points): 42 s on 4 vCPUs (AMD EPYC).", "r²SCAN single point, 55 runs (spin-polarised): from 9 s (8 atoms, 1,280 k-points) to 3.3 min (24 atoms, 96 k-points) on 16 vCPUs, summing to 73 min.", "Together these used 20 vCPU-hours."]}}